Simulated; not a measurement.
{"formula": "CeO2", "space_group": "Fm-3m", "property": "point defect", "of": {"defect": "interstitial Co"}, "method": {"name": "DD-RSH-CAM supercell at one k-point, with the atoms relaxed from where r²SCAN left them after a search in PBEsol, and corrected for its size, with r²SCAN's changes of energy in a larger supercell of 117 atoms", "program": "VASP 6.6.1, with our DFT code for the band gap and the permittivities, and pydefect 0.10.1 for the correction", "known_error": "Only four levels of V to Ni in semiconductors were checked, which were 0.5 eV from measured ones on average and up to 1.2; those tests had no larger supercell and no relaxation in the hybrid. This method failed a later check on impurities of many sorts, though it would have passed without the cases in Ge. It missed 6 of 24 measured levels, and we allowed at most a fifth. With each missed one put at a band edge, it was off by 19% of the gap on average, and a guess of mid-gap by 28%. That leaves out 82 more, which it hadn't settled or hadn't been run for. Of the 17 in hosts other than Ge it missed 3, and was off by 14%, against that guess's 25%."}, "notes": ["No charge more positive than +4 was calculated, though it may reach one, so a level may be missing. Only its likeliest places were calculated, so a lower one may have been missed. Only the nearest neighbours are listed, so longer bonds may be left out.", "The remaining notes are on the crystal's structure and ground state.", "The gap in r²SCAN is typically 20 to 30% too narrow, by our tests."], "caution": "Some of these results are doubtful; see the notes after them.", "values": {"host_band_gap_eV": 4.95, "stable_charges": null, "transition_levels": [{"charges": "+4/+3", "above_valence_band_eV": null, "below_conduction_band_eV": null}, {"charges": "+3/+2", "above_valence_band_eV": null, "below_conduction_band_eV": null}, {"charges": "+2/+1", "above_valence_band_eV": null, "below_conduction_band_eV": null}, {"charges": "+1/0", "above_valence_band_eV": null, "below_conduction_band_eV": null}]}, "structure": {"cell": {"a": 5.438}, "sites": [["Ce", "4a", 0, 0, 0], ["O", "8c", 0.25, 0.25, 0.25]], "relaxed_in": "r²SCAN", "starting_structure": "a measured one from the Crystallography Open Database"}, "ground_state": {"method": "r²SCAN", "program": "our DFT code", "energy_above_hull_meV_per_atom": 0, "magnetic_order": "none"}, "notes_on_the_results": {"notes": ["Charges from +4 to +1 were calculated, in a supercell of 60 atoms whose images lie 10.2 Å apart. There, at one mean-value k-point, away from Γ, VASP relaxed 21 defect structures with PBEsol, and then, with r²SCAN, the best at each charge that the defect held. A relaxation stops, often at its first step in the second functional, once it is predicted to gain under 4 meV more in the first or 8 meV in the second, and that gain is counted. One that runs out of steps may have up to 50 meV left. The size correction (after Kumagai and Oba) uses a static permittivity of 29.", "VASP then relaxed the perfect cell and four of the defect's structures in DD-RSH-CAM, on the same lattice. The perfect cell's atoms hardly moved. The valence-band top is the perfect cell's highest level, moved by r²SCAN's step from its k-point to the true top, and the gap of 4.9 eV is DD-RSH-CAM's by our DFT code. DD-RSH-CAM's share of exact exchange falls from 100% at short range to 14% at long range, which is the inverse of the crystal's electronic permittivity, and is half way between at 0.3 Å. Where a band edge is made of f levels, DD-RSH-CAM's gap can be far too wide. In our tests of CeO₂ and ThO₂, whose f shells are empty, it is 5.0 and 7.3 eV, where HSE06 gives 3.6 and 6.1.", "With r²SCAN, VASP also relaxed the states that are stable or nearly so in a larger supercell, of 117 atoms whose images lie 12.8 Å apart, and corrected them likewise. That changed their energies by +0.07 eV at +4, +0.04 eV at +3, +0.01 eV at +2 and −0.01 eV at +1. DD-RSH-CAM wasn't run in that cell, and its energies at those charges are given the same changes.", "As the Fermi level rises through the gap, the defect's charge seems to go from +4 to +3, then +2, then +1, then 0. (+4/+3) isn't settled, and came out 0.85 eV above the valence-band top and 4.09 eV below the conduction-band bottom. (+3/+2) isn't settled, and came out 1.01 eV above the valence-band top and 3.94 eV below the conduction-band bottom. (+2/+1) isn't settled, and came out 4.39 eV above the valence-band top and 0.55 eV below the conduction-band bottom. (+1/0) isn't settled: at a charge of 0, a further electron may well be held like the one before it, but this method can't show by how much. It isn't known whether the defect can turn negative.", "Counting from the valence-band top, the study from r²SCAN's energies, in HSE06's gap of 3.5 eV, has (+4/+3) at 0.59 eV; (+3/+2) at 0.75 eV; (+2/0) not settled. That puts (+4/+3) 2.92 eV and (+3/+2) 2.77 eV below HSE06's conduction-band bottom.", "At a charge of +3, with two unpaired electrons and 69% of the atoms' spin on one Co, it has 8 O at 2.12 to 2.37 Å. At a charge of +2, with three unpaired electrons and 88% of the atoms' spin on one Co, it has 8 O at 2.26 Å. At a charge of +4, with one unpaired electron and 57% of the atoms' spin on one Co, it has 8 O at 2.10 to 2.41 Å. At a charge of +1, with two unpaired electrons and 86% of the atoms' spin on one Co, it has 8 O at 2.24 to 2.52 Å.", "The defect's own relaxation in DD-RSH-CAM gained 1.12 eV at +4, 0.58 eV at +3, 0.04 eV at +2 and 0.16 eV at +1.", "The following capture's numbers are only for information, and aren't settled, since its level isn't. At a charge of +3 the defect can capture an electron from the conduction-band bottom, which frees 3.94 eV. The atoms then move, by 3.4 amu^½ Å in mass-weighted distance, and give 1.48 eV to phonons, so the emission peaks at 2.46 eV. Of that relaxation, 0.19 eV is the correction for the cell's size, mostly for the ions' polarisation beyond it. The motion and its forces are only those within the cell. By the forces that set off that motion, the phonons' mean energy is 55 meV, and so the Huang–Rhys factor is 27. That makes the band 0.67 eV wide at half its height in the cold, and 0.76 eV at 300 K. The two states' parabolas cross 1.0 eV up, which is the classical barrier to capture without light. Any error in DD-RSH-CAM's gap passes into these energies.", "Where Co has a partly filled d or f shell, its levels are less sure, since its starting structures and spins come from semilocal functionals, and a hybrid too can misplace such a shell. At a charge of +4 the host's own atoms have taken moments in the hybrid, which the runs without spin lack. That can make it far too stable, so these levels and energies can't be trusted. Much of the conduction-band bottom lies on Ce, whose 4f levels r²SCAN misplaces, so the defect's levels are less sure than usual.", "In r²SCAN another spin lay about as low at a charge of +3. The hybrid may not have been run with that spin, so such a charge may be more stable than it seems here.", "The functionals r²SCAN and HSE06 agree that this defect can turn positive (a donor level), but not on its charges: in r²SCAN it is stable at a charge of +4, +3, +2 and 0; in HSE06 at +4, +3, +2, +1 and 0. A level counts here however deep it is, and needn't dope the crystal. Further charges may be stable in each. The defect has no settled list of charges in DD-RSH-CAM. Of the levels that can be compared, (+4/+3) differs most: r²SCAN and HSE06 put it 17% and 10% of the way up their gaps, and differ by 7% of the gap. Levels that aren't settled in r²SCAN, HSE06 or DD-RSH-CAM are left out of this comparison, and the functionals may differ more on those. These results aren't independent: each hybrid starts from r²SCAN's structures and spins and tries no other charge, and r²SCAN takes HSE06's band edges.", "Across a series of dopants between the atoms in this crystal, r²SCAN, HSE06 and DD-RSH-CAM mostly agree on the trend of the levels that all three give as values. Among 6 dopants, 20 pairs of those levels have the same charges and lie at least 5% of the gap apart in some functional, and all three put 16 of these pairs in the same order. That leaves out any level that one of them doesn't settle, on which they may agree less."]}, "run_times": {"this_property": ["Our DFT code, r²SCAN DFPT permittivity and Born charges with their ground state (3 atoms, 7×7×7 k-mesh, 8×8×8 k-mesh for the field's response in a reduced basis, 12×12×12 k-mesh for the sum of the electric susceptibility): 22 s on 4 vCPUs (AMD EPYC).", "Our DFT code, RPA@r²SCAN dielectric matrix at one q-point with its ground state (3 atoms, 2×2×2 k-mesh, 361 empty bands, 150 eV screening cutoff): 4 s on 4 vCPUs (Intel Xeon).", "Our DFT code, DD-RSH-CAM single point (3 atoms, 6×6×6 k-mesh): 6 s on 16 vCPUs (AMD EPYC).", "Our DFT code, DD-RSH-CAM's screened stand-in single point with band energies (3 atoms, 6×6×6 k-mesh, bands at 4 k-points): 14 s on 16 vCPUs (AMD EPYC).", "Our DFT code, r²SCAN single point (3 atoms, 6×6×6 k-mesh): 2 s on 4 vCPUs (AMD EPYC).", "Our DFT code, HSE06 single point with band energies (3 atoms, 6×6×6 k-mesh, bands at 4 k-points): 15 s on 16 vCPUs (AMD EPYC).", "Our DFT code, r²SCAN single point with band energies (3 atoms, 432 k-points, bands at 4 k-points): 3 s on 4 vCPUs (AMD EPYC).", "Our DFT code, r²SCAN DFPT Γ-point phonons, permittivity and Born charges with their ground state (3 atoms, 7×7×7 k-mesh, 8×8×8 k-mesh for the field's response in a reduced basis, 12×12×12 k-mesh for the sum of the electric susceptibility): 41 s on 4 vCPUs (AMD EPYC).", "pydefect, finite-size charge corrections, 38 runs: 1 to 3 s each on 4 vCPUs, summing to 84 s.", "Its runs, timed or not, include those on the perfect crystal, and the semilocal search for the defect's structures."]}}